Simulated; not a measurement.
{"material": "amorphous SiO₂/largely crystalline HfO₂ with an oxide layer of 75% Pa and 25% Nb", "family": "dipole layers between amorphous silica and largely crystalline hafnia", "design": {"dopant": "Nb", "codopant": "Pa", "share": 75}, "added_cations_1e14_per_cm2": {"Nb": 1.81, "Pa": 5.44}, "method": "Learned potentials made this structure. NEP89 quenched the two films, and PET-MAD relaxed them, and then, with every mass set to 25 u, melted the middle of the stack at 5000 K, held it at 3200 K for 4.5 ps, cooled it to 1400 K in 9 ps and then to 100 K, and relaxed it. r²SCAN at 500 eV (PAW, Γ point, dipole correction) then relaxed it for up to 12 steps, towards 0.12 eV/Å. Atoms tagged 0 stayed where the potentials put them, and those tagged 2 moved as one body. The undoped stacks' and crystalline oxides' values were calculated beforehand in the DFT code, with the same PAW files. A threshold shift is the vacuum step of a blank, which is the same stack with a layer of HfO₂, less this stack's.", "check_against_measurements": "This method missed its check: for six elements, differences between mean shifts were 0.32 V off, where 0.25 was allowed and predicting no change gives 0.44. That supports a large change's direction, and not its size. The other quantities are unchecked. No measured shift was compared for Nb. No measured shift was compared for Pa.", "limits": "There is no silicon channel, gate metal or fixed charge, and the layer was put at the interface by hand. The potentials have no explicit long-range electrostatics. PET-MAD's energies favour large dipoles more than r²SCAN's do, so it probably exaggerates differences between layers. The slab's free faces can set its gap. The melt's height is fixed by an assumed volume for each oxide, which the added thickness mostly repeats.", "note": "This is one small glass. Its step scatters from glass to glass by 0.6 to 1.2 V, depending on the layer, so only the mean of many is a prediction. A state's shares are as the DFT code divides it among the atoms, and another division would give other shares.", "zero_of_the_shifts": "The blank only adds HfO₂ to HfO₂, which should shift nothing, yet its vacuum step lies 0.26 ± 0.05 V from that of the stack with no layer, for an unknown cause. So the zero of these shifts is unsure by about that much, and those from the blank were mostly more negative than the measured ones. This layer's mean shift is negative from the blank and positive from the stack with no layer, so the calculation doesn't show which way it moves a threshold.", "threshold_shift_of_all_cells_V": {"mean": -0.155, "standard_error": 0.06, "cells": 128, "mean_from_the_stack_with_no_layer": 0.11}, "r2SCAN": {"vacuum_step_hafnia_less_silica_eV": -1.349, "slab_gap_eV": 2.488, "highest_filled_state_shares": {"O": 0.93, "Si": 0.0, "Hf": 0.05, "Pa": 0.01, "Nb": 0.0}, "lowest_empty_state_shares": {"O": 0.1, "Si": 0.0, "Hf": 0.02, "Pa": 0.89, "Nb": 0.0}, "threshold_shift_V": 0.373, "largest_force_left_eV_per_angstrom": 0.118, "dopants": {"Nb": {"effective_coordination_number": 4.8, "oxygen_bond_angstrom": 1.929, "share_of_its_oxygens_on_Si": 0.55, "share_of_its_oxygens_on_Hf": 0.36}, "Pa": {"effective_coordination_number": 5.71, "oxygen_bond_angstrom": 2.196, "share_of_its_oxygens_on_Si": 0.24, "share_of_its_oxygens_on_Hf": 0.69}}, "Si_O_Si_bridges": 41, "oxygens_on_one_Si": 14, "O_O_bonds": 0}, "structure_from_the_learned_potentials": {"cell_angstrom": [10.5, 10.5, 30.0], "elements": "O O O O O O Si O Si Si Si O O O O O Si Si Si O O O O O O Si Si Si O O O Si O O O O Si O O O O Si O O O O Si Si O O Si Si O O Si O O O O O Si Si Si Si O O O Si O O O Si O O Hf O O Hf O Hf O O O Hf O Hf O O O O Hf O Hf Hf Hf Hf O O O O O O Hf O O O Hf O Hf O O O O Hf O O Hf Hf O O O Hf O O Hf O Hf O O O Hf Hf O O O Hf Hf O O O O Hf O O O O O O O Pa Pa O Pa O Nb Pa O O O O O O O Pa O Pa O Nb O O O O", "tags": "1011100110110100010100100110001000010111100100001000111100111110010101012111221222212211122121112112112221111211222212122112211221112212211122211111111111111111111111111111", "positions_angstrom": [[7.969, 2.708, 9.828], [5.072, 6.774, 6.559], [2.907, 5.678, 10.803], [8.258, 4.24, 11.82], [10.176, 2.945, 13.149], [7.881, 7.636, 6.222], [1.552, 8.604, 6.565], [7.323, 8.07, 10.822], [4.177, 5.331, 9.867], [4.148, 9.952, 6.397], [8.665, 3.504, 13.194], [9.239, 6.812, 12.54], [2.979, 3.093, 6.466], [5.245, 6.496, 10.177], [3.766, 5.393, 8.289], [9.77, 1.144, 8.654], [4.413, 2.364, 6.698], [7.642, 0.632, 13.619], [8.202, 1.289, 9.058], [4.661, 3.828, 10.32], [1.189, 4.68, 8.048], [5.832, 3.13, 6.39], [4.555, 2.083, 16.097], [2.469, 7.542, 7.429], [9.342, 5.638, 5.501], [0.161, 6.826, 11.715], [7.051, 9.654, 11.093], [9.357, 4.074, 5.948], [6.7, 7.83, 8.414], [0.802, 9.751, 7.428], [0.48, 6.772, 10.105], [0.252, 5.694, 8.909], [4.373, 0.968, 5.85], [9.897, 6.681, 7.909], [2.63, 5.498, 5.966], [7.545, 5.548, 9.701], [3.447, 0.871, 8.851], [9.836, 2.723, 15.764], [0.746, 9.962, 10.098], [3.978, 9.767, 15.506], [8.449, 4.599, 14.393], [7.42, 2.819, 6.67], [1.883, 1.278, 8.668], [4.546, 2.318, 12.561], [0.444, 3.66, 5.86], [4.423, 2.023, 8.286], [1.805, 4.212, 6.592], [0.62, 0.262, 8.667], [7.662, 2.242, 13.467], [3.784, 10.035, 7.99], [9.432, 7.019, 6.369], [6.34, 7.835, 6.836], [7.944, 10.298, 12.27], [9.892, 4.543, 9.704], [6.747, 6.956, 9.788], [4.098, 3.055, 19.24], [8.34, 2.939, 5.262], [7.462, 1.465, 7.603], [10.255, 0.564, 16.882], [3.794, 1.135, 10.433], [3.858, 2.629, 11.109], [8.398, 4.24, 10.212], [2.193, 4.706, 11.894], [3.541, 6.37, 7.014], [8.438, 3.956, 7.346], [7.485, 0.038, 9.782], [2.795, 9.296, 5.692], [5.079, 5.27, 16.176], [5.598, 9.187, 6.272], [0.462, 0.39, 12.609], [0.24, 7.899, 5.825], [1.107, 9.749, 11.682], [7.78, 3.135, 22.72], [2.716, 9.731, 12.017], [7.162, 6.517, 20.539], [3.705, 4.959, 21.06], [7.779, 10.136, 22.721], [3.941, 1.382, 23.217], [9.216, 4.868, 17.587], [1.276, 6.631, 24.312], [7.824, 1.384, 24.677], [10.308, 6.633, 22.919], [10.307, 3.132, 22.921], [2.554, 3.172, 20.589], [2.571, 4.881, 24.689], [1.276, 3.131, 24.313], [2.688, 8.167, 18.234], [6.506, 8.812, 20.657], [1.545, 3.317, 18.648], [7.823, 4.883, 24.676], [6.531, 3.13, 24.307], [0.712, 6.344, 18.953], [9.193, 4.882, 23.205], [4.915, 10.098, 20.405], [10.101, 8.014, 19.138], [8.004, 10.201, 20.547], [0.13, 1.381, 24.733], [6.801, 3.057, 18.642], [2.244, 1.041, 17.426], [5.384, 1.38, 24.738], [3.015, 4.543, 13.265], [8.613, 9.759, 18.71], [1.277, 10.13, 24.313], [0.129, 4.882, 24.735], [2.53, 6.635, 22.731], [0.651, 9.927, 19.142], [10.158, 4.613, 19.403], [8.968, 5.239, 20.842], [5.834, 2.987, 20.315], [10.306, 10.131, 22.922], [6.185, 0.243, 14.266], [6.506, 1.025, 20.548], [5.054, 10.131, 22.925], [6.53, 6.63, 24.306], [2.571, 1.384, 24.69], [5.383, 8.38, 24.738], [0.56, 1.427, 18.544], [9.194, 1.382, 23.205], [4.069, 1.43, 21.162], [2.528, 3.136, 22.73], [7.781, 6.635, 22.72], [3.19, 2.943, 17.4], [9.513, 2.668, 18.838], [2.571, 8.384, 24.687], [3.943, 8.381, 23.216], [9.305, 8.624, 21.066], [6.667, 7.077, 17.383], [5.383, 4.881, 24.738], [7.823, 8.383, 24.675], [1.214, 8.138, 20.773], [0.829, 10.178, 21.108], [5.368, 0.247, 16.637], [0.129, 8.38, 24.735], [5.054, 3.131, 22.925], [6.343, 4.769, 20.899], [6.53, 10.13, 24.307], [9.194, 8.381, 23.205], [5.759, 6.757, 19.086], [8.891, 0.156, 14.547], [3.825, 8.44, 21.058], [5.055, 6.63, 22.924], [3.941, 4.881, 23.217], [2.528, 10.137, 22.731], [5.093, 6.876, 16.101], [10.371, 8.389, 17.156], [2.234, 3.239, 15.499], [1.22, 9.864, 15.071], [9.565, 0.899, 21.091], [1.233, 4.692, 20.786], [4.221, 10.395, 13.229], [8.657, 9.743, 16.579], [0.297, 6.48, 14.966], [0.433, 1.45, 14.484], [0.734, 8.253, 12.141], [3.69, 3.15, 14.351], [2.564, 6.644, 20.338], [5.073, 4.368, 14.815], [3.874, 4.779, 17.121], [0.814, 5.428, 12.25], [4.723, 10.475, 18.492], [8.306, 7.056, 18.879], [2.314, 3.191, 11.264], [1.53, 1.421, 20.466], [8.146, 3.231, 17.038], [5.527, 9.77, 11.644], [1.996, 9.26, 16.786], [8.174, 7.489, 15.652], [9.165, 6.414, 14.444], [7.313, 1.102, 16.672], [2.788, 1.326, 13.971], [6.572, 9.085, 16.932], [6.606, 5.058, 16.787]]}, "structure_after_r2SCAN": {"cell_angstrom": [10.5, 10.5, 30.0], "elements": "O O O O O O Si O Si Si Si O O O O O Si Si Si O O O O O O Si Si Si O O O Si O O O O Si O O O O Si O O O O Si Si O O Si Si O O Si O O O O O Si Si Si Si O O O Si O O O Si O O Hf O O Hf O Hf O O O Hf O Hf O O O O Hf O Hf Hf Hf Hf O O O O O O Hf O O O Hf O Hf O O O O Hf O O Hf Hf O O O Hf O O Hf O Hf O O O Hf Hf O O O Hf Hf O O O O Hf O O O O O O O Pa Pa O Pa O Nb Pa O O O O O O O Pa O Pa O Nb O O O O", "tags": "1011100110110100010100100110001000010111100100001000111100111110010101012111221222212211122121112112112221111211222212122112211221112212211122211111111111111111111111111111", "positions_angstrom": [[7.968, 2.69, 9.845], [5.072, 6.774, 6.559], [3.01, 5.677, 10.831], [8.42, 4.194, 11.837], [10.371, 2.807, 13.125], [7.881, 7.636, 6.222], [1.552, 8.604, 6.565], [7.453, 8.008, 10.787], [4.236, 5.33, 9.847], [4.148, 9.952, 6.397], [8.866, 3.376, 13.146], [9.395, 6.721, 12.589], [2.979, 3.093, 6.466], [5.294, 6.501, 10.159], [3.766, 5.393, 8.289], [9.77, 1.144, 8.654], [4.413, 2.364, 6.698], [7.904, 0.519, 13.532], [8.202, 1.289, 9.058], [4.735, 3.821, 10.232], [1.189, 4.68, 8.048], [5.832, 3.13, 6.39], [4.906, 1.992, 15.821], [2.469, 7.542, 7.429], [9.342, 5.638, 5.501], [0.3, 6.777, 11.738], [7.194, 9.592, 11.047], [9.357, 4.074, 5.948], [6.7, 7.83, 8.414], [0.802, 9.751, 7.428], [0.537, 6.73, 10.12], [0.252, 5.694, 8.909], [4.373, 0.968, 5.85], [9.897, 6.681, 7.909], [2.63, 5.498, 5.966], [7.564, 5.501, 9.712], [3.447, 0.871, 8.851], [10.243, 2.578, 15.825], [0.816, 9.908, 10.063], [4.328, 9.66, 15.413], [8.728, 4.399, 14.426], [7.42, 2.819, 6.67], [1.883, 1.278, 8.668], [4.838, 2.384, 12.464], [0.444, 3.66, 5.86], [4.423, 2.023, 8.286], [1.805, 4.212, 6.592], [0.62, 0.262, 8.667], [7.85, 2.124, 13.371], [3.784, 10.035, 7.99], [9.432, 7.019, 6.369], [6.34, 7.835, 6.836], [8.178, 10.183, 12.177], [9.913, 4.523, 9.684], [6.799, 6.927, 9.769], [4.412, 3.185, 18.89], [8.34, 2.939, 5.262], [7.462, 1.465, 7.603], [10.748, 0.337, 16.596], [3.836, 1.127, 10.426], [4.003, 2.62, 11.083], [8.439, 4.212, 10.224], [2.383, 4.711, 11.972], [3.541, 6.37, 7.014], [8.438, 3.956, 7.346], [7.531, -0.003, 9.736], [2.795, 9.296, 5.692], [5.562, 5.168, 15.62], [5.598, 9.187, 6.272], [0.759, 0.381, 12.534], [0.24, 7.899, 5.825], [1.297, 9.682, 11.616], [8.145, 3.17, 22.458], [2.916, 9.569, 11.883], [7.506, 6.523, 20.31], [4.071, 4.955, 20.811], [8.144, 10.172, 22.459], [4.306, 1.417, 22.955], [9.498, 4.882, 17.388], [1.64, 6.666, 24.05], [8.188, 1.419, 24.416], [10.672, 6.668, 22.657], [10.672, 3.168, 22.659], [2.898, 3.203, 20.312], [2.935, 4.916, 24.427], [1.641, 3.166, 24.051], [3.067, 8.021, 18.126], [6.843, 8.855, 20.377], [1.836, 3.291, 18.344], [8.188, 4.918, 24.414], [6.895, 3.165, 24.045], [1.056, 6.353, 18.755], [9.558, 4.917, 22.943], [5.27, 10.142, 20.178], [10.424, 7.992, 18.965], [8.343, 10.243, 20.299], [0.494, 1.416, 24.471], [7.119, 3.015, 18.42], [2.61, 0.981, 17.232], [5.748, 1.415, 24.476], [3.279, 4.614, 13.309], [9.036, 9.814, 18.481], [1.641, 10.165, 24.051], [0.494, 4.918, 24.473], [2.894, 6.67, 22.469], [1.051, 9.897, 18.894], [10.525, 4.602, 19.14], [9.338, 5.312, 20.552], [6.121, 3.021, 20.066], [10.67, 10.166, 22.66], [6.471, 0.069, 14.189], [6.855, 1.068, 20.334], [5.419, 10.166, 22.664], [6.895, 6.665, 24.044], [2.935, 1.42, 24.428], [5.748, 8.415, 24.476], [0.835, 1.403, 18.265], [9.558, 1.417, 22.943], [4.427, 1.529, 20.874], [2.893, 3.171, 22.468], [8.145, 6.67, 22.458], [3.46, 2.845, 17.11], [9.809, 2.656, 18.62], [2.936, 8.419, 24.425], [4.307, 8.416, 22.954], [9.604, 8.632, 20.825], [6.935, 6.988, 17.181], [5.748, 4.916, 24.476], [8.187, 8.418, 24.413], [1.535, 8.147, 20.591], [1.216, 10.208, 20.852], [5.787, 0.199, 16.428], [0.494, 8.415, 24.473], [5.419, 3.166, 22.664], [6.74, 4.765, 20.662], [6.895, 10.165, 24.045], [9.558, 8.416, 22.943], [6.034, 6.686, 18.877], [9.217, 0.125, 14.418], [4.159, 8.496, 20.81], [5.419, 6.665, 22.662], [4.306, 4.916, 22.955], [2.893, 10.172, 22.469], [5.5, 6.769, 15.695], [10.74, 8.311, 16.976], [2.435, 2.962, 15.266], [1.735, 9.744, 14.848], [9.946, 0.906, 20.813], [1.597, 4.697, 20.51], [4.366, 10.205, 13.216], [9.01, 9.618, 16.379], [0.603, 6.337, 14.924], [0.852, 1.404, 14.409], [0.833, 8.228, 12.139], [4.107, 3.155, 14.218], [2.936, 6.723, 20.07], [5.726, 4.251, 14.276], [4.176, 4.496, 16.157], [0.973, 5.393, 12.292], [5.067, 10.504, 18.275], [8.587, 7.126, 18.618], [2.482, 3.186, 11.373], [1.891, 1.43, 20.155], [8.466, 3.2, 16.834], [5.687, 9.757, 11.616], [2.325, 9.218, 16.663], [8.516, 7.412, 15.574], [9.466, 6.226, 14.454], [7.704, 1.011, 16.503], [3.142, 1.282, 13.726], [6.919, 9.007, 16.802], [6.902, 4.95, 16.544]]}, "run_times": ["melt and quench of 2 cells with the learned potential PET-MAD, 64 runs (172 atoms): 2,257 to 5,533 s each on 4 vCPUs (AMD EPYC, Intel Xeon).", "r²SCAN relaxation, 128 runs (172 atoms): 308 to 2,374 s each on 16 vCPUs (AMD EPYC, Intel Xeon).", "HSE06 single point, 4 runs (172 atoms): 555 to 691 s each on 16 vCPUs (AMD EPYC)."]}